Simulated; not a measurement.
{"formula": "C12H8N4NiO2", "space_group": "P2_1/c", "property": "band gap and magnetic moments under pressure", "method": {"name": "r²SCAN+rVV10, from cells of slightly less and more volume with the shape and atoms relaxed, at 0 K", "program": "dft", "known_error": "In our tests of r²SCAN on nine mostly stiff crystals without moments, the gap's dE/d ln V was on average 1.0 eV from the measured one and its dE/dP 7 meV per GPa, though a soft crystal's error per GPa can be many times that, and those tests say nothing of a magnet's slopes."}, "notes": ["The remaining notes are on the crystal's structure and ground state.", "Without a U, the gap in r²SCAN+rVV10 of a compound with moments on an open d shell can be several times too narrow.", "r²SCAN+rVV10 can choose the wrong magnetic order, or give one to a crystal that really has none."], "caution": "Some of these results are doubtful; see the notes after them.", "values": {"gap_slope_with_pressure_meV_per_GPa": -60.8, "gap_slope_with_log_volume_eV": 1.0, "least_direct_gap_slope_with_log_volume_eV": 1.0, "log_moment_slope_with_log_volume": 0.1, "hydrostatic_bulk_modulus_GPa": 16.4}, "structure": {"cell": {"a": 4.826, "b": 10.552, "c": 10.779, "beta": 92.43}, "sites": [["Ni", "2a", 0, 0, 0], ["C", "4e", 0.0908, 0.2427, 0.145], ["C", "4e", 0.2234, 0.1724, 0.7254], ["C", "4e", 0.2455, 0.0735, 0.2618], ["C", "4e", 0.3777, 0.2179, 0.8277], ["C", "4e", 0.3896, 0.1516, 0.3451], ["C", "4e", 0.4593, 0.6307, 0.5897], ["O", "4e", 0.1979, 0.6501, 0.5806], ["N", "4e", 0.1001, 0.117, 0.1619], ["N", "4e", 0.4093, 0.0375, 0.9632], ["H", "4e", 0.0245, 0.7259, 0.9378], ["H", "4e", 0.2095, 0.0714, 0.7086], ["H", "4e", 0.2483, 0.5285, 0.7734], ["H", "4e", 0.5103, 0.1115, 0.4227]], "relaxed_in": "r²SCAN+rVV10", "starting_structure": "a measured one from the Crystallography Open Database"}, "ground_state": {"method": "r²SCAN+rVV10", "program": "dft", "energy_above_hull_meV_per_atom": 233, "band_gap_eV": 2.04, "magnetic_order": "antiferromagnetic"}, "notes_on_the_results": {"notes": ["With 2% less and more volume (steps of 0.02 in ln V), and the shape and atoms relaxed, in the same magnetic order, the pressure changes by +0.33 and −0.32 GPa, which is a bulk modulus of 16.4 GPa. Each 1% of volume changes a by 0.15%, b by 0.36% and c by 0.54%, and the angles too.", "The r²SCAN+rVV10 gap changes by −21 meV when squeezed and by +19 meV when stretched, so dE/d ln V is 1.00 eV and dE/dP is −60.8 meV per GPa.", "The gap stays direct, so the least direct gap has nearly the same slope.", "The integral of the spin density's size, which is 0.08 μB per atom, changes by −0.21% when squeezed and by +0.19% when stretched, so d ln m/d ln V is 0.10.", "A slope of under 1 eV in the volume is within the method's error, so even its sign is unsure."]}, "run_times": {"this_property": ["r²SCAN+rVV10 relaxation in a fixed cell, 9 runs (108 atoms, 36 k-points, spin-polarised): from 88 s (4 steps) to 2.8 min (6 steps) on 16 vCPUs (AMD EPYC), summing to 21 min.", "r²SCAN+rVV10 single point with band energies, 3 runs (108 atoms, 36 k-points, bands at 66 k-points, spin-polarised): 1.8 to 2.2 min each on 16 vCPUs (AMD EPYC), summing to 6.2 min.", "Together these used 7.1 vCPU-hours."]}}